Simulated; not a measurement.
{"formula": "Ni6PdPt12", "space_group": "R-3", "property": "relaxed structure and formation energy", "method": {"name": "r²SCAN", "program": "dft", "known_error": "On magnetic metals in our tests, it missed measured formation enthalpies by 0.08 eV per atom and volumes by 2% on average. Its competing phases and elements may have used any of our builds. Put on one zero, their energies agreed within 0.13 meV per atom in nine of ten, but about one magnetic run in fifty ended in another state."}, "notes": ["A learned potential took the relaxation's first steps, and DFT finished it. No distortion of lower symmetry was looked for, except any that an order of spins or orbitals brings, so the crystal may be unstable against one.", "The values with spin–orbit coupling rest on a further run, with no atom moved and the spins started along c. All the others leave it out.", "The hull is built from a list of measured and predicted phases of these elements, in the same method. Most of those were relaxed by a learned potential and then loosely by DFT, which in a few left the potential's cell as it was.", "In our tests the cohesive energies of 22 transition metals missed by 0.4 eV per atom on average, and a compound carries its elements' errors in proportion.", "The states at the Fermi level are averaged over about 0.1 eV.", "A label such as Pt1 counts that element's sites, in the structure's order.", "The formation energy is relative to ferromagnetic fcc Ni, fcc Pd (ferromagnetic in r²SCAN, unlike the real metal; the moments lower that metal by about 10 meV per Pd atom) and fcc Pt.", "Our list of phases has no other structure of this formula, so none was compared.", "r²SCAN can give a metal moments that are too large, or that the real one lacks, and can choose the wrong order."], "structure": {"cell": {"a": 11.784, "c": 6.657}, "sites": [["Ni", "18f", 0.0343, 0.281, 0.3331], ["Pd", "3a", 0, 0, 0], ["Pt", "18f", 0.0119, 0.1423, 0.6628], ["Pt", "18f", 0.0654, 0.5618, 0.6692]], "relaxed_in": "r²SCAN", "before_relaxation": {"source": "a calculated one from the Alexandria database", "space_group": "R-3", "cell": {"a": 11.888, "c": 6.687}, "sites": [["Ni", "18f", 0.0337, 0.2811, 0.3308], ["Pd", "3a", 0, 0, 0], ["Pt", "18f", 0.0126, 0.1422, 0.6626], ["Pt", "18f", 0.0653, 0.5607, 0.6712]]}}, "values": {"formation_energy_eV_per_atom": -0.08, "energy_above_hull_meV_per_atom": 44, "cohesive_energy_eV_per_atom": 5.35, "band_gap_eV": 0.0, "states_at_fermi_level_per_eV_per_atom": 1.1, "unenhanced_sommerfeld_coefficient_mJ_per_K2_per_mol_of_atoms": 2.6, "density_g_per_cm3": 17.42, "volume_Å3_per_atom": 14.04, "magnetic_order": "ferromagnetic", "kind_of_order_is_decided_in_this_method": true, "net_moment_μB_per_formula_unit": 9.73, "formation_energy_with_spin_orbit_eV_per_atom": -0.073, "band_gap_with_spin_orbit_eV": 0.0, "states_at_fermi_level_with_spin_orbit_per_eV_per_atom": 1.16, "dimensions_of_bonding": 3, "is_polar": false, "nearest_neighbours_Å": {"Ni–Pt": 2.63, "Pt–Pt": 2.64, "Pd–Pt": 2.76}, "neighbours": {"Ni": "9 Pt at 2.63 to 2.77 Å and 3 Ni (2 at 2.70 and 1 at 2.72 Å) [cuboctahedron]", "Pd": "12 Pt at 2.76 Å [cuboctahedron]", "Pt1": "4 Ni at 2.63 to 2.77 Å, 7 Pt at 2.64 to 2.80 Å and 1 Pd at 2.76 Å [cuboctahedron]", "Pt2": "6 Pt at 2.64 to 2.80 Å, 5 Ni at 2.64 to 2.72 Å and 1 Pd at 2.76 Å [cuboctahedron]"}, "shortest_distances_of_other_pairs_Å": {"Ni–Pd": 3.83}, "lowest_mixture_of_other_formulas": [{"formula": "NiPt2", "space_group": "I4/mmm", "share_of_atoms": 0.789, "formation_energy_eV_per_atom": -0.125, "structure_is_from": "Alexandria"}, {"formula": "NiPdPt2", "space_group": "P4/mmm", "share_of_atoms": 0.21, "formation_energy_eV_per_atom": -0.12, "structure_is_from": "Alexandria"}], "energy_above_that_mixture_meV_per_atom": 44}, "run_times": {"relaxation_and_ground_state": ["The learned potential PET-OMat, first guess at the structure, which DFT may not use (19 atoms): 12 s on 4 vCPUs (Intel Xeon).", "r²SCAN single point, 2 runs (19 atoms): 29 s (135 k-points, light settings) and 2.1 min (32 k-points, spin-polarised) on 4 vCPUs (Intel Xeon).", "r²SCAN single point, 15 runs (spin-polarised): from 22 s (19 atoms, 135 k-points, light settings) to 11 min (76 atoms, 64 k-points, light settings) on 16 vCPUs (Intel Xeon), summing to 39 min.", "r²SCAN relaxation, 3 runs (spin-polarised): from 80 s (19 atoms, 175 k-points, 4 steps) to 4.0 min (38 atoms, 80 k-points, 6 steps) on 16 vCPUs (Intel Xeon), summing to 7.4 min.", "r²SCAN single point with band energies (19 atoms, 392 k-points, bands at 154 k-points, spin-polarised): 1.7 min on 16 vCPUs (Intel Xeon).", "r²SCAN single point with density of states (19 atoms, 80 k-points, 640-point k-mesh for the density of states, spin-polarised): 43 s on 16 vCPUs (Intel Xeon).", "r²SCAN+SOC single point with density of states (19 atoms, 80 k-points, 640-point k-mesh for the density of states): 2.0 min on 16 vCPUs (Intel Xeon).", "Together these used 14 vCPU-hours."]}}